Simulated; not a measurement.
{"formula": "LaAl3Br12", "space_group": "P3_121", "property": "spin–orbit splittings at the band edges", "method": {"name": "r²SCAN with spin–orbit coupling", "program": "dft", "known_error": "In our tests on 11 semiconductors with no atom heavier than tellurium, r²SCAN's split-off energies were typically 5% under the measured ones (in Carrier and Wei, arXiv:cond-mat/0403409), while its gaps are usually too narrow, and its spin splittings have had only one test against measurement (Sakano et al., arXiv:1205.3005)."}, "notes": ["The bands, and so the gap, were made self-consistent with spin–orbit coupling, with no atom moved.", "Coordinates of k are in the reciprocal axes of the conventional cell.", "The remaining notes are on the crystal's structure and ground state.", "The gap of a halide in r²SCAN+rVV10 is typically 25 to 35% too narrow, by our tests."], "structure": {"cell": {"a": 10.3, "c": 18.473}, "sites": [["La", "3a", 0.276, 0, "1/3"], ["Al", "3b", 0.8919, 0, "5/6"], ["Al", "6c", 0.3126, 0.6834, 0.6091], ["Br", "6c", 0.0314, 0.7807, 0.0645], ["Br", "6c", 0.0773, 0.876, 0.472], ["Br", "6c", 0.0809, 0.5111, 0.5527], ["Br", "6c", 0.1136, 0.4162, 0.9806], ["Br", "6c", 0.2146, 0.4958, 0.2036], ["Br", "6c", 0.2386, 0.6986, 0.3778]], "relaxed_in": "r²SCAN+rVV10", "starting_structure": "a calculated one from the Materials Project"}, "values": {"r²SCAN_gap_without_the_coupling_eV": 3.32, "r²SCAN_gap_with_the_coupling_eV": 3.17, "valence_top_at": "near k = (0.33, 0, 0.5)", "conduction_bottom_at": "Γ", "valence_spin_splitting_meV": 11, "valence_spin_splitting_coefficient_α_eV_Å": 0.1, "conduction_spin_splitting_meV": 0, "conduction_spin_splitting_coefficient_α_eV_Å": "under 0.05"}, "ground_state": {"method": "r²SCAN+rVV10", "program": "dft", "energy_above_hull_meV_per_atom": 14, "magnetic_order": "none"}, "notes_on_the_results": {"notes": ["Without the coupling, neither edge is a threefold level that lies clear of the other bands, so no split-off energy is given.", "Spins at the valence edge: the band's two branches lie 11 meV apart. The edge lies 0.117 Å⁻¹ from L, where time reversal makes them meet, and 6.1 meV higher than the band there. Near L they part by 2αk, with a linear coefficient α of 0.10 eV Å roughly along [2 1 0] and next to nothing across it. The spins mix Rashba's pattern with a radial one. Their component along any one axis makes up at most 89% of their squared length, with each direction of k weighted by its splitting squared. The points that are equivalent to it, or nearly, have other axes, and over them all the share is 80%. Rashba's pattern makes up 32% of the spins' squared length, with the same weights.", "Spins at the conduction edge: the band's two branches lie within 1 meV of each other. Near Γ they have no splitting that is linear in k, or one with a coefficient under 0.05 eV Å. The fit gives about 0.011, which is too small to be resolved here."]}, "run_times": {"this_property": ["r²SCAN single point (48 atoms, 9 k-points): 45 s on 4 vCPUs (AMD EPYC).", "r²SCAN single point (48 atoms, 36 k-points): 21 s on 16 vCPUs (AMD EPYC).", "r²SCAN single point with band energies, 2 runs (48 atoms, 9 k-points): 20 s (bands at 4 k-points) and 35 s (bands at 15 k-points) on 16 vCPUs (AMD EPYC).", "r²SCAN+SOC single point with band energies (48 atoms, 9 k-points, with a search for the band edges over many further k-points): 5.2 min on 16 vCPUs (AMD EPYC).", "Together these used 1.8 vCPU-hours."]}}